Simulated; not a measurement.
{"formula": "Sr2CaBiP", "space_group": "P4/mmm", "property": "spin–orbit splittings at the band edges", "method": {"name": "r²SCAN with spin–orbit coupling", "program": "dft", "known_error": "In our tests on 11 semiconductors with no atom heavier than tellurium, r²SCAN's split-off energies were typically 5% under the measured ones (in Carrier and Wei, arXiv:cond-mat/0403409), while its gaps are usually too narrow, and its spin splittings have had only one test against measurement (Sakano et al., arXiv:1205.3005)."}, "notes": ["The bands, and so the gap, were made self-consistent with spin–orbit coupling, with no atom moved.", "The remaining notes are on the crystal's structure and ground state.", "Without spin–orbit coupling, the gap in r²SCAN+rVV10 of a compound of Pb, Bi or Po can be far wider than the real one, as it is in PbTe and Bi₂Te₃.", "With spin–orbit coupling a gap in r²SCAN+rVV10 is usually too narrow, so it needn't be nearer the real one than the gap without."], "values": {"r²SCAN_gap_without_the_coupling_eV": 0.33, "r²SCAN_gap_with_the_coupling_eV": 0.0}, "structure": {"cell": {"a": 5.731, "c": 5.4}, "sites": [["Sr", "2e", 0, 0.5, 0.5], ["Ca", "1a", 0, 0, 0], ["Bi", "1c", 0.5, 0.5, 0], ["P", "1b", 0, 0, 0.5]], "relaxed_in": "r²SCAN+rVV10", "starting_structure": "a calculated one from the Alexandria database"}, "ground_state": {"method": "r²SCAN+rVV10", "program": "dft", "energy_above_hull_meV_per_atom": 119, "magnetic_order": "none"}, "notes_on_the_results": {"notes": ["With the coupling any gap is under 0.05 eV in this functional, so there are no band edges to tell of."]}, "run_times": {"this_property": ["r²SCAN single point, 2 runs (5 atoms): 5 s (48 k-points) and 5 s (250 k-points) on 4 vCPUs (AMD EPYC).", "r²SCAN single point with band energies, 2 runs (5 atoms, 128 k-points): 5 s (bands at 3 k-points) and 6 s (bands at 88 k-points) on 4 vCPUs (AMD EPYC).", "r²SCAN+SOC single point with band energies (5 atoms, 5×5×5 k-mesh, with a search for the band edges over many further k-points): 6 s on 16 vCPUs (AMD EPYC).", "Together these used 3.0 vCPU-minutes."]}}